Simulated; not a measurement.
{"formula": "V3Al", "space_group": "P2_1/m", "property": "electric field gradients and quadrupole couplings", "method": {"name": "r²SCAN", "program": "dft", "known_error": "In our tests on 74 crystals, none a known magnet or with a U, 83 quadrupole couplings lay typically 10% from the measured ones, but small ones can be far off, and in four salts with nearly degenerate d orbitals Fe's Mössbauer splittings were mostly 1.6 to 3 times too large."}, "notes": ["The gradients are for atoms at rest. Vzz is the tensor's principal value of largest size. A coupling is the size of eQVzz/h, for the isotope's tabulated quadrupole moment Q (Stone, IAEA, INDC(NDS)-0833, 2021). A site's number counts its element's sites in the structure's order.", "The gradients are those of the magnetic state, whose order, uneven filling of the orbitals or slight distortion can give a site a gradient or an asymmetry that the structure's symmetry forbids. Where it makes a site's atoms differ, the largest is given. An NQR line leaves out the hyperfine field of that order, which would split it.", "The remaining notes are on the crystal's structure and ground state.", "r²SCAN can give a metal moments that are too large, or that the real one lacks, and can choose the wrong order."], "caution": "Some of these results are doubtful; see the notes after them.", "values": {"sites": {"V1": {"Vzz_1e21_V_per_m2": 0.27, "asymmetry": 0.14, "isotope": "51V", "quadrupole_coupling_size_MHz": 0.342, "highest_NQR_line_MHz": 0.073}, "V2": {"Vzz_1e21_V_per_m2": 1.58, "asymmetry": 0.47, "isotope": "51V", "quadrupole_coupling_size_MHz": 1.99, "highest_NQR_line_MHz": 0.416}, "V3": {"Vzz_1e21_V_per_m2": -2.76, "asymmetry": 0.97, "isotope": "51V", "quadrupole_coupling_size_MHz": 3.48, "highest_NQR_line_MHz": 0.669}, "Al": {"Vzz_1e21_V_per_m2": -1.34, "asymmetry": 0.13, "Vzz_axis": "at 32° to its shortest bond (to V)", "isotope": "27Al", "quadrupole_coupling_size_MHz": 4.76, "highest_NQR_line_MHz": 1.42}}}, "structure": {"cell": {"a": 5.131, "b": 4.167, "c": 5.294, "beta": 100.99}, "sites": [["V", "2e", 0.121, 0.25, 0.1973], ["V", "2e", 0.1136, 0.25, 0.7126], ["V", "2e", 0.634, 0.25, 0.9326], ["Al", "2e", 0.6339, 0.25, 0.4266]], "relaxed_in": "r²SCAN", "starting_structure": "a calculated one from the Alexandria database"}, "ground_state": {"method": "r²SCAN", "program": "dft", "energy_above_hull_meV_per_atom": 111, "magnetic_order": "antiferromagnetic"}, "notes_on_the_results": {"notes": ["By Löwdin's projections, Al's p orbital along the axis of Vzz holds 0.98 electrons, and the two across it 0.87 each on average. These counts move charge from anions to cations, so they compare only between sites with like neighbours, and to about 0.03 electron. In our tests an imbalance of under 0.2 electron followed the gradient poorly.", "At V1, V2 and V3, a coarser mesh of k-points may change the gradient by up to a quarter, or by 0.04 × 10²¹ V/m² where it is small.", "Where the asymmetry is near 1, Vzz's sign and axis say little.", "The remaining notes are on the crystal's structure and ground state.", "The crystal lies 111 meV per atom above another structure of this formula, one from our own calculations in space group Fm-3m.", "Another structure of this formula, one from the Materials Project in space group Pm-3n, lies 15 meV per atom below the crystal."]}, "run_times": {"this_property": ["r²SCAN single point with electric field gradients, 2 runs (16 atoms, spin-polarised): 75 s (384 k-points) and 2.7 min (840 k-points) on 16 vCPUs (Intel Xeon).", "r²SCAN single point (16 atoms, 384 k-points, spin-polarised): 81 s on 16 vCPUs (Intel Xeon).", "Together these used 84 vCPU-minutes."]}}